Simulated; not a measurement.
{"formula": "Na5WO4N", "space_group": "Cmc2_1", "property": "band gap under pressure", "method": {"name": "r²SCAN, from cells of slightly less and more volume with the shape and atoms relaxed, at 0 K", "program": "dft", "known_error": "In our tests of r²SCAN on nine mostly stiff crystals without moments, the gap's dE/d ln V was on average 1.0 eV from the measured one and its dE/dP 7 meV per GPa, though a soft crystal's error per GPa can be many times that."}, "notes": ["The slopes leave out spin–orbit coupling, which can change them.", "The remaining notes are on the crystal's structure and ground state.", "In a wide-gap oxide of Ti, V, Nb, Ta, Mo or W, the gap in r²SCAN is typically 0 to 15% below the measured edge of absorption, by our tests."], "caution": "Some of these results are doubtful; see the notes after them.", "values": {"gap_slope_with_pressure_meV_per_GPa": null, "gap_slope_with_log_volume_eV": null, "least_direct_gap_slope_with_log_volume_eV": null, "hydrostatic_bulk_modulus_GPa": 64.1}, "structure": {"cell": {"a": 9.808, "b": 5.758, "c": 10.557}, "sites": [["Na", "4a", 0, 0.0878, 0], ["Na", "8b", 0.1848, 0.1511, 0.2308], ["Na", "8b", 0.1919, 0.4816, 0.4799], ["W", "4a", 0, 0.2906, 0.7156], ["O", "8b", 0.1354, 0.2221, 0.8459], ["O", "8b", 0.1366, 0.1691, 0.6012], ["N", "4a", 0, 0.4057, 0.1859]], "relaxed_in": "r²SCAN", "starting_structure": "a calculated one from the Materials Project"}, "ground_state": {"method": "r²SCAN", "program": "dft", "energy_above_hull_meV_per_atom": 0, "band_gap_eV": 3.72, "band_gap_with_spin_orbit_eV": 3.71, "magnetic_order": "none"}, "notes_on_the_results": {"notes": ["With 2% less and more volume (steps of 0.02 in ln V), and the shape and atoms relaxed, the pressure changes by +1.34 and −1.22 GPa, which is a bulk modulus of 64.1 GPa. Each 1% of volume changes a by 0.31%, b by 0.34% and c by 0.35%.", "The r²SCAN gap changes by +23 meV when squeezed and by −41 meV when stretched. Those make no single slope. The squeezed side alone gives a dE/d ln V of −1.15 eV and the stretched side −2.03, and neither counts as a result.", "The least direct gap changes by +43 meV when squeezed and by −90 meV when stretched. Those make no single slope. The squeezed side alone gives a dE/d ln V of −2.17 eV and the stretched side −4.48, and neither counts as a result."]}, "run_times": {"this_property": ["r²SCAN relaxation in a fixed cell, 6 runs (22 atoms, 144 k-points): from 19 s (1 step) to 53 s (5 steps) on 16 vCPUs (AMD EPYC), summing to 3.5 min.", "r²SCAN single point with band energies, 3 runs (22 atoms, 32 k-points, bands at 52 k-points): 9 to 18 s each on 16 vCPUs (AMD EPYC), summing to 38 s.", "Together these used 66 vCPU-minutes."]}}